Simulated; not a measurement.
{"formula": "La2Zn6Si3", "space_group": "P-62m", "property": "relaxed structure and formation energy", "method": {"name": "r²SCAN", "program": "dft", "known_error": "On alloys and other crystals with few anions or none in our tests, it missed measured formation enthalpies by 0.05 eV per atom and volumes by 1.5% on average. Its competing phases and elements may have used one too. Put on one zero, their energies agreed within 0.13 meV per atom in nine of ten, but about one magnetic run in fifty ended in another state."}, "notes": ["A learned potential took the relaxation's first steps, and DFT finished it. No distortion of lower symmetry was looked for, except any that an order of spins or orbitals brings, so the crystal may be unstable against one.", "The hull is built from a list of measured and predicted phases of these elements, in the same method. Most of those were relaxed by a learned potential and then loosely by DFT, which in a few left the potential's cell as it was.", "The states at the Fermi level are averaged over about 0.1 eV.", "A label such as Zn1 counts that element's sites, in the structure's order.", "The formation energy is relative to double hcp La, hcp Zn and diamond Si.", "Our list of phases has no other structure of this formula, so none was compared."], "values": {"formation_energy_eV_per_atom": -0.476, "energy_above_hull_meV_per_atom": 0, "cohesive_energy_eV_per_atom": 3.27, "band_gap_eV": 0.0, "states_at_fermi_level_per_eV_per_atom": 0.1, "unenhanced_sommerfeld_coefficient_mJ_per_K2_per_mol_of_atoms": 0.23, "density_g_per_cm3": 6.14, "volume_Å3_per_atom": 18.56, "magnetic_order": "none", "dimensions_of_bonding": 3, "is_polar": false, "nearest_neighbours_Å": {"Zn–Si": 2.47, "La–Si": 3.16}, "neighbours": {"La": "6 Si at 3.16 Å and 9 Zn (3 at 3.21 and 6 at 3.37 Å)", "Zn1": "2 Si at 2.47 Å, 6 Zn (2 at 2.49 and 4 at 2.85 Å) and 2 La at 3.21 Å", "Zn2": "3 Si (1 at 2.52 and 2 at 2.57 Å), 4 Zn at 2.85 Å and 4 La at 3.37 Å", "Si": "5 Zn (2 at 2.47, 1 at 2.52 and 2 at 2.57 Å) and 4 La at 3.16 Å"}, "lowest_mixture_of_other_formulas": [{"formula": "La2Zn5Si3", "space_group": "P4mm", "share_of_atoms": 0.866, "formation_energy_eV_per_atom": -0.502, "structure_is_by_analogy": true}, {"formula": "LaZn13", "space_group": "Fm-3c", "share_of_atoms": 0.121, "formation_energy_eV_per_atom": -0.249, "structure_is_from": "the Materials Project"}, {"formula": "Si", "share_of_atoms": 0.013}], "energy_above_that_mixture_meV_per_atom": -12}, "structure": {"cell": {"a": 7.572, "c": 4.111}, "sites": [["La", "2c", "1/3", "2/3", 0], ["Zn", "3f", 0.1895, 0, 0], ["Zn", "3g", 0.703, 0, 0.5], ["Si", "3g", 0.3701, 0, 0.5]], "relaxed_in": "r²SCAN", "before_relaxation": {"source": "a calculated one from the Open Quantum Materials Database", "space_group": "P-62m", "cell": {"a": 7.603, "c": 4.11}, "sites": [["La", "2c", "1/3", "2/3", 0], ["Zn", "3f", 0.191, 0, 0], ["Zn", "3g", 0.7039, 0, 0.5], ["Si", "3g", 0.3734, 0, 0.5]]}}, "notes_on_the_results": {"notes": ["The relaxed crystal is itself among the listed phases, one built by analogy with a form of La₂Zn₆Ge₃.", "No lower state came from starting with parallel spins.", "It has no gap, as the valence and conduction bands overlap, by at least 0.59 eV."]}, "run_times": {"relaxation_and_ground_state": ["The learned potential PET-MAD, first guess at the structure, which DFT may not use (11 atoms): 14 s on 4 vCPUs (Intel Xeon).", "r²SCAN single point, 5 runs (11 atoms): from 14 s (225 k-points, light settings) to 27 s (225 k-points, spin-polarised, light settings) on 4 vCPUs (AMD EPYC), summing to 1.8 min.", "r²SCAN relaxation (11 atoms, 225 k-points, 5 steps): 10 s on 16 vCPUs (AMD EPYC).", "r²SCAN single point with band energies, 2 runs (11 atoms, 270 k-points): 16 s (bands at 120 k-points) and 24 s (bands at 331 k-points) on 16 vCPUs (AMD EPYC).", "r²SCAN single point with band energies (11 atoms, 270 k-points, bands at 26 k-points): 19 s on 4 vCPUs (AMD EPYC).", "Together these used 23 vCPU-minutes."]}}